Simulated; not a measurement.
{"formula": "YPS4", "space_group": "P-1", "property": "band gap", "method": {"name": "HSE06, without phonons or spin–orbit coupling, but for the values that name the coupling", "program": "dft", "known_error": "In our tests on 150 semiconductors to which it gave 1 to 4 eV, HSE06 missed the measured gap by 0.3 eV on average, and was up to about 1 eV too narrow in ionic ones."}, "notes": ["HSE06's band edges were sought on its k-mesh, at points where the ground state's bands lie at or near their edges, and where its own levels pointed to a narrower gap. So a place that symmetry doesn't fix is usually taken from those bands, and is only rough.", "Coordinates of k are in the reciprocal axes of the conventional cell."], "caution": "The crystal's structure or ground state is in some doubt; see the notes after the results.", "values": {"band_gap_eV": 3.05, "gap_type": "indirect", "valence_top_at": "near k = (−0.42, 0.04, 0.17)", "conduction_bottom_at": "near k = (0.08, 0, 0.28)", "least_direct_gap_eV": 3.15, "least_direct_gap_at": "near k = (0.15, 0, 0.42)", "band_gap_with_spin_orbit_eV": 3.05}, "structure": {"cell": {"a": 6.401, "b": 6.51, "c": 6.852, "alpha": 86.93, "beta": 87.51, "gamma": 84.22}, "sites": [["Y", "2i", 0.2093, 0.2118, 0.0658], ["P", "2i", 0.302, 0.7589, 0.7957], ["S", "2i", 0.0951, 0.0162, 0.7389], ["S", "2i", 0.1168, 0.523, 0.7635], ["S", "2i", 0.3796, 0.7694, 0.085], ["S", "2i", 0.4403, 0.2582, 0.3804]], "relaxed_in": "r²SCAN+rVV10", "starting_structure": "a calculated one from the Alexandria database"}, "ground_state": {"method": "r²SCAN+rVV10", "program": "dft", "energy_above_hull_meV_per_atom": 15, "band_gap_eV": 2.37, "magnetic_order": "none"}, "notes_on_the_results": {"notes": ["Spin–orbit coupling doesn't change the gap in r²SCAN on this structure, and so is taken not to change HSE06's.", "The remaining notes are on the crystal's structure and ground state.", "The crystal lies 15 meV per atom above another structure of this formula, a measured one (COD 1536859) in space group I4_1/acd."]}, "run_times": {"this_property": ["HSE06 single point with band energies (12 atoms, 36 k-points, bands at 10 k-points): 28 s on 16 vCPUs (AMD EPYC).", "r²SCAN single point (12 atoms, 36 k-points): 8 s on 4 vCPUs (AMD EPYC).", "r²SCAN single point (12 atoms, 144 k-points): 9 s on 16 vCPUs (AMD EPYC).", "r²SCAN single point with band energies, 2 runs (12 atoms, 36 k-points): 6 s (bands at 91 k-points) and 11 s (bands at 130 k-points) on 16 vCPUs (AMD EPYC).", "r²SCAN single point with band energies (12 atoms, 36 k-points, bands at 15 k-points): 10 s on 4 vCPUs (AMD EPYC).", "r²SCAN+SOC single point with band energies (12 atoms, 36 k-points, with a search for the band edges over many further k-points): 10 s on 16 vCPUs (AMD EPYC).", "Together these used 18 vCPU-minutes.", "Of these, the runs added for a study of the band edges with spin–orbit coupling (methods run: r²SCAN, r²SCAN+SOC) used 11 vCPU-minutes.", "A calculation may also rest on runs that weren't added for it."]}}